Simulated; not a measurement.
{"formula": "Li4CeO4", "space_group": "Cmcm", "property": "orbital make-up of the electronic states", "method": {"name": "r²SCAN, with Löwdin's projections of the states", "program": "our DFT code", "known_error": "In our tests on 61 crystals, our DFT code and VASP agreed within 0.05 eV on a centre and 1 point on a share nine times in ten, but another choice of orbitals often changes a share by 10 to 60% of itself, and typically moves a centre by 0.1 eV, or by 0.3 for an early metal's d and 0.7 for a metal's p."}, "notes": ["Our DFT code projects the states on free atoms' orbitals, made orthogonal by Löwdin's method, and our own script averages over energy, so counts and shares are approximate.", "A shell's centre is the mean energy of the middle 80% of its filled states, over all its element's atoms, and its marks are the means around their 10% and 90% points. Its count includes its share of the bonds, so a formally empty shell has one too.", "What a shell has below the lowest energy that is counted, as in the 2s bands of N, O and F, is left out, so its count can be short.", "Energies are from the valence-band top, and states are counted down to −12 eV. A shell may have gaps between its marks, so its centre is a mean and needn't be a level. Weight in a distant band can pull a mark far out, and the centre too.", "The shares of the highest filled and the lowest empty state are means over any states that are degenerate with them. Those within 0.3 eV can differ, since a flatter band nearby can outweigh that state.", "The rest of the states lies in shells that aren't named, such as most elements' outer s, or in no orbital, as between the atoms. Most metals' empty p shells aren't projected on, so their neighbours' counts and shares take in part of that weight.", "The d shell of Ce is wide enough to take in part of the neighbours' states, so its weight in the filled states can be too high.", "These states are calculated without spin–orbit coupling, which would split Ce 4f.", "The remaining notes are on the crystal's structure and ground state.", "The gap in r²SCAN is typically 20 to 30% too narrow, by our tests."], "values": {"filled_shells": {"Ce 5d": {"electrons_per_atom": 1.6, "centre_eV": -2.24, "lower_mark_eV": -2.9, "upper_mark_eV": -1.1}, "Ce 4f": {"electrons_per_atom": 0.9, "centre_eV": -1.23, "lower_mark_eV": -2.2, "upper_mark_eV": -0.5}, "O 2p": {"electrons_per_atom": 5.0, "centre_eV": -1.49, "lower_mark_eV": -2.7, "upper_mark_eV": -0.4}}, "shares_within_0.3_eV_of_the_valence_band_top_percent": {"O 2p": 89, "Ce 4f": 3, "Ce 5d": 2, "the rest": 6}, "shares_within_0.3_eV_of_the_conduction_band_bottom_percent": {"Ce 4f": 96, "O 2p": 3, "Ce 5d": 1, "the rest": 1}, "shares_of_the_highest_filled_state_percent": {"O 2p": 90, "Ce 5d": 2, "Ce 4f": 2, "the rest": 6}, "shares_of_the_lowest_empty_state_percent": {"Ce 4f": 96, "Ce 5d": 2, "O 2p": 1, "the rest": 1}}, "structure": {"cell": {"a": 8.421, "b": 6.644, "c": 6.884}, "sites": [["Li", "8e", 0.1532, 0, 0], ["Li", "8g", 0.1439, 0.2408, 0.25], ["Ce", "4c", 0, 0.6289, 0.25], ["O", "8f", 0, 0.2345, 0.0303], ["O", "8g", 0.2388, 0.5003, 0.25]], "relaxed_in": "r²SCAN", "starting_structure": "a calculated one from the Alexandria database"}, "ground_state": {"method": "r²SCAN", "program": "our DFT code", "energy_above_hull_meV_per_atom": 49, "magnetic_order": "none"}, "run_times": {"this_property": ["Our DFT code, r²SCAN single point with density of states (18 atoms, 100 k-points, 968-point k-mesh for the density of states): 30 s on 16 vCPUs (Intel Xeon)."]}}